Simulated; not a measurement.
{"formula": "YMnB", "space_group": "P4/nmm", "property": "orbital make-up of the electronic states", "method": {"name": "r²SCAN+rVV10, with Löwdin's projections of the states", "program": "our DFT code", "known_error": "In our tests on 61 crystals, our DFT code and VASP agreed within 0.05 eV on a centre and 1 point on a share nine times in ten, but another choice of orbitals often changes a share by 10 to 60% of itself, and typically moves a centre by 0.1 eV, or by 0.3 for an early metal's d and 0.7 for a metal's p."}, "notes": ["Our DFT code projects the states on free atoms' orbitals, made orthogonal by Löwdin's method, and our own script averages over energy, so counts and shares are approximate.", "A shell's centre is the mean energy of the middle 80% of its filled states, over all its element's atoms, and its marks are the means around their 10% and 90% points. Its count includes its share of the bonds, so a formally empty shell has one too.", "Energies are from the Fermi level, and states are counted down to −12 eV, or −17 for Y 4d and B 2p. A shell may have gaps between its marks, so its centre is a mean and needn't be a level. Weight in a distant band can pull a mark far out, and the centre too.", "Densities of states are of both spins, and are converged to about 5%, except beside narrow peaks and in dips. Those at the Fermi level are averaged over about 0.1 eV, so beside a steep edge they take in its tail.", "The rest of the states lies in shells that aren't named, such as most elements' outer s, or in no orbital, as between the atoms. Most metals' empty p shells aren't projected on, so their neighbours' counts and shares take in part of that weight.", "The d shell of Y is wide enough to take in part of the neighbours' states, so its weight in the filled states and at the Fermi level can be too high.", "The remaining notes are on the crystal's structure and ground state.", "r²SCAN+rVV10 can give a metal moments that are too large, or that the real one lacks, and can choose the wrong order."], "structure": {"origin_choice": 2, "cell": {"a": 3.537, "c": 7.945}, "sites": [["Y", "2c", 0.25, 0.25, 0.3067], ["Mn", "2a", 0.75, 0.25, 0], ["B", "2c", 0.25, 0.25, 0.8546]], "relaxed_in": "r²SCAN+rVV10", "starting_structure": "a calculated one, made by putting other elements into a structure from the Materials Project or the Crystallography Open Database and relaxing it with the learned potential PET-OMat"}, "values": {"filled_shells": {"Y 4d": {"electrons_per_atom": 1.9, "centre_eV": -1.87, "lower_mark_eV": -5.8, "upper_mark_eV": -0.3}, "Mn 3d": {"electrons_per_atom": 5.8, "centre_eV": -2.21, "lower_mark_eV": -4.6, "upper_mark_eV": -0.6}, "B 2p": {"electrons_per_atom": 2.7, "centre_eV": -2.69, "lower_mark_eV": -4.4, "upper_mark_eV": -1.0}}, "states_at_the_fermi_level_per_eV_per_atom": 0.54, "mean_states_per_eV_per_atom_in_ranges_from_the_fermi_level": {"−1.5 to 0 eV": 0.84, "−0.3 to 0 eV": 0.63, "0 to 0.3 eV": 0.56, "0 to 1.5 eV": 0.64}, "shares_at_the_fermi_level_percent": {"Y 4d": 43, "Mn 3d": 38, "B 2p": 12, "the rest": 7}, "states_at_the_fermi_level_per_eV_per_atom_of_its_element": {"Y 4d": 0.69, "Mn 3d": 0.62, "B 2p": 0.19}}, "ground_state": {"method": "r²SCAN+rVV10", "program": "our DFT code", "energy_above_hull_meV_per_atom": 53, "magnetic_order": "ferromagnetic"}, "notes_on_the_results": {"notes": ["Within 1.5 eV of the Fermi level the density of states, per eV and atom and averaged over about 0.1 eV, is highest (1.03) at −0.80 eV. Within 1.5 eV of the Fermi level it is lowest (0.52) at +0.05 eV."]}, "run_times": {"this_property": ["Our DFT code, r²SCAN+rVV10 single point with density of states (6 atoms, 500 k-points, 3,249-point k-mesh for the density of states, spin-polarised): 23 s on 16 vCPUs (AMD EPYC)."]}}